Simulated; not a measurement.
{"material": "amorphous Ta₆₄Zr₂₀Ti₁₆ oxide", "family": "amorphous high-κ oxides", "design": {"base": "Ta", "second": "Zr", "second_percent": 20, "third": "Ti", "third_percent": 16, "fourth": null, "fourth_percent": 0, "nitrogen": 0}, "nominal_atomic_percent": {"O": 69.88, "Ta": 19.28, "Ti": 4.82, "Zr": 6.02}, "method": "One cell of this glass, which learned potentials quenched from the melt and DFT then relaxed. One cell's values scatter about the glass's. Springs kept the hot anions from pairing. So fast a quench leaves more disorder than a real glass has, and the composition may really crystallise or unmix. VASP then calculated the cells in r²SCAN+rVV10 at one k-point, without spin. A cell counts as relaxed if no force is over 0.15 eV/Å. A learned potential proposes how the ions follow a strain or a field, and directions in which it slides are pinned. That can leave one cell's modulus a fifth too high. The moduli are Voigt's averages, an upper bound. Neighbours are counted within 1.32 times the cation's usual distance to its three nearest anions, and their means are over the cations. The mean bond length averages each kind of bond's median. The formation energy is from the elements' crystals and molecules, whose runs had their own cutoff and k-meshes, with no correction. The electrons' responses are plain r²SCAN's. The spectrum is of independent electrons on a finer mesh, with the empty bands raised by HSE06's shift. Tauc's line is fitted where α is 30,000 to 200,000 per cm, and no gap is given where it ends well below the cells' lowest transitions. The index is at 633 nm, from ε∞ in a finite field, with that spectrum's dispersion.", "check_against_measurements": {"summary": "Against measurements on dense films and bulk glasses of oxides and oxynitrides, this method's mean error, and its root-mean-square error in a change, were: density 1% low and 5% (45 cases); Young's modulus 18% low and 21% (29 cases); index 1% high and 3% (34 cases); dielectric constant κ 3% low and 37% (76 cases); Tauc gap 13% low and 23% (31 cases, and 1 with no value). Over amorphous materials of all sorts, they were 1% high and 2% for 50 bond lengths, and 1% high and 13% for 53 coordination numbers. No formation energy or thermal conductivity was compared.", "properties": {"density": {"bar": "met", "least_change_taken_as_resolved": "12%"}, "Young's modulus": {"bar": "missed, with an error in a change of 21% (23% among films), against a bar of 11% and 64% for predicting no change", "least_change_taken_as_resolved": "26%"}, "refractive index": {"bar": "missed, with an error in a change of 4.1% among films, against a bar of 3.5% and 19% for predicting no change", "least_change_taken_as_resolved": "7%"}, "dielectric constant κ": {"bar": "missed, with an error in a change of 37% (45% among films), against a bar of 15% and 90% for predicting no change", "least_change_taken_as_resolved": "57%"}, "Tauc gap": {"bar": "missed, with an error in a change of 23%, against a bar of 9% and 39% for predicting no change", "least_change_taken_as_resolved": "26%"}, "mean bond length": {"bar": "missed, with an error in a change of 2.7% among films, against a bar of 2% and 22% for predicting no change", "least_change_taken_as_resolved": "4%"}, "mean coordination number": {"bar": "missed, with an error in a change of 13% (15% among films), against a bar of 10% and 69% for predicting no change", "least_change_taken_as_resolved": "17%"}}}, "atoms_in_the_cell": {"O": 67, "Ta": 18, "Ti": 5, "Zr": 6}, "density_g_per_cm3": 6.771, "youngs_modulus_gpa": 102.843, "mean_coordination": 5.828, "mean_bond_length_angstrom": 1.99, "formation_energy_ev_per_atom": -3.179, "static_dielectric_constant": 22.636, "refractive_index": 2.176, "tauc_gap_ev": 4.603, "bulk_modulus_gpa": 91.132, "shear_modulus_gpa": 39.196, "electronic_dielectric_constant": 4.536, "hse06_gap_between_levels_at_gamma_ev": 4.712, "failures": [], "structure_from_the_learned_potential": {"cubic_cell_side_angstrom": 10.826, "positions_angstrom": {"O": [[6.81, 5.332, 5.876], [9.836, 0.846, 1.068], [4.403, 4.139, 7.436], [5.603, 9.523, 4.346], [7.742, 4.584, 3.498], [10.037, 2.392, 3.12], [2.493, 2.78, 9.234], [9.844, 5.011, 6.277], [9.796, 9.756, 3.048], [4.33, 5.748, 4.98], [5.547, 7.831, 6.973], [2.139, 1.057, 7.024], [1.885, 8.888, 7.295], [1.093, 0.364, 2.846], [5.021, 3.852, 2.824], [10.802, 7.716, 3.862], [10.306, 5.043, 3.402], [7.898, 7.506, 8.825], [2.847, 3.467, 5.259], [6.405, 4.243, 0.466], [1.605, 6.016, 5.31], [3.355, 6.576, 1.279], [10.525, 7.282, 8.644], [9.69, 7.463, 6.081], [3.2, 6.317, 7.747], [4.956, 8.835, 2.004], [10.031, 9.956, 7.129], [5.885, 6.487, 2.836], [8.835, 0.307, 4.893], [4.35, 5.094, 10.129], [7.26, 10.187, 2.309], [5.16, 1.288, 2.762], [2.315, 8.228, 9.687], [1.375, 1.418, 0.255], [7.052, 7.63, 0.918], [7.665, 2.401, 2.18], [8.041, 8.14, 3.965], [1.477, 8.69, 1.465], [3.475, 0.053, 1.219], [4.176, 0.688, 9.159], [8.345, 9.863, 10.466], [8.827, 4.785, 0.775], [5.992, 0.579, 6.886], [6.328, 2.822, 8.773], [5.178, 7.587, 9.975], [0.084, 6.629, 0.794], [4.099, 2.717, 0.591], [0.537, 9.803, 5.084], [1.625, 4.274, 7.447], [2.777, 9.372, 3.808], [7.794, 9.298, 6.255], [0.252, 3.715, 1.137], [10.686, 2.252, 6.099], [7.37, 4.95, 8.29], [2.406, 2.66, 2.76], [8.639, 2.412, 10.233], [1.647, 5.432, 10.075], [6.221, 1.203, 0.036], [3.604, 0.788, 4.574], [5.997, 9.709, 8.904], [7.803, 2.672, 6.549], [8.079, 0.654, 8.578], [9.63, 4.816, 9.257], [0.087, 10.16, 9.739], [4.03, 9.722, 6.788], [5.507, 3.245, 5.164], [10.48, 1.671, 8.568]], "Ta": [[9.351, 9.133, 5.052], [0.853, 9.31, 3.113], [5.994, 5.084, 4.096], [6.34, 3.798, 6.918], [10.643, 6.062, 4.922], [0.794, 2.017, 1.973], [3.203, 1.357, 10.614], [7.874, 3.995, 9.974], [5.93, 2.463, 1.357], [1.026, 2.447, 7.524], [1.883, 7.197, 0.341], [0.301, 8.993, 8.306], [5.94, 9.502, 6.206], [4.237, 10.283, 2.861], [3.099, 4.584, 8.911], [6.126, 0.87, 8.754], [7.061, 8.557, 10.013], [3.9, 2.596, 4.018]], "Ti": [[6.784, 8.5, 2.696], [9.465, 0.51, 10.112], [10.683, 5.053, 10.825], [9.107, 3.98, 2.505], [3.066, 5.172, 6.057]], "Zr": [[3.925, 8.133, 8.198], [9.05, 6.159, 7.719], [5.265, 6.288, 0.743], [2.385, 10.335, 5.809], [8.712, 0.674, 2.801], [9.103, 1.179, 6.795]]}}, "structure_relaxed_by_dft": {"cubic_cell_side_angstrom": 10.785, "positions_angstrom": {"O": [[6.786, 5.32, 5.854], [9.841, 0.838, 1.087], [4.42, 4.134, 7.488], [5.596, 9.459, 4.358], [7.699, 4.555, 3.477], [10.001, 2.389, 3.115], [2.57, 2.755, 9.2], [9.814, 4.958, 6.229], [9.746, 9.702, 3.035], [4.273, 5.641, 4.962], [5.49, 7.764, 6.933], [2.123, 0.939, 7.08], [1.875, 8.73, 7.118], [1.111, 0.392, 2.891], [5.002, 3.807, 2.834], [0.063, 7.68, 3.833], [10.248, 5.044, 3.325], [7.898, 7.439, 8.863], [2.836, 3.317, 5.406], [6.373, 4.121, 0.436], [1.605, 5.901, 5.261], [3.134, 6.719, 1.339], [10.49, 7.236, 8.602], [9.686, 7.417, 6.048], [3.186, 6.273, 7.746], [4.925, 8.701, 1.98], [10.023, 9.889, 7.088], [5.847, 6.486, 2.859], [8.802, 0.313, 4.882], [4.31, 5.253, 10.21], [7.181, 10.16, 2.333], [5.128, 1.277, 2.791], [2.169, 8.285, 9.549], [1.41, 1.372, 0.262], [7.013, 7.632, 0.926], [7.636, 2.372, 2.173], [8.071, 8.06, 3.945], [1.318, 8.824, 1.301], [3.515, 0.015, 1.224], [4.2, 0.565, 9.109], [8.293, 9.879, 10.449], [8.763, 4.789, 0.757], [5.992, 0.647, 6.826], [6.344, 2.797, 8.73], [5.083, 7.795, 9.98], [10.756, 6.65, 0.757], [4.053, 2.688, 0.612], [0.518, 9.801, 5.042], [1.64, 4.296, 7.501], [2.768, 9.279, 3.738], [7.784, 9.237, 6.22], [0.232, 3.68, 1.087], [10.731, 2.223, 6.024], [7.325, 4.951, 8.262], [2.378, 2.7, 2.805], [8.639, 2.395, 10.213], [1.62, 5.451, 10.058], [6.168, 1.156, 0.02], [3.573, 0.74, 4.531], [6.134, 9.644, 8.652], [7.853, 2.707, 6.548], [8.109, 0.67, 8.533], [9.6, 4.771, 9.19], [0.079, 10.144, 9.653], [4.024, 9.718, 6.786], [5.498, 3.201, 5.172], [10.497, 1.725, 8.527]], "Ta": [[9.367, 9.11, 5.048], [0.853, 9.281, 3.049], [5.961, 5.055, 4.096], [6.321, 3.766, 6.9], [10.606, 6.018, 4.872], [0.793, 2.009, 1.966], [3.227, 1.293, 10.56], [7.825, 3.963, 9.926], [5.895, 2.444, 1.345], [1.092, 2.439, 7.469], [1.722, 7.263, 0.28], [0.366, 8.921, 8.263], [5.943, 9.474, 6.252], [4.272, 10.203, 2.872], [3.118, 4.597, 8.962], [6.137, 0.844, 8.714], [7.051, 8.549, 9.979], [3.875, 2.568, 4.031]], "Ti": [[6.803, 8.457, 2.734], [9.459, 0.539, 10.062], [10.596, 5.038, 10.765], [9.049, 3.95, 2.47], [3.028, 5.088, 6.089]], "Zr": [[3.875, 8.125, 8.131], [9.009, 6.116, 7.662], [5.07, 6.563, 0.859], [2.374, 10.276, 5.763], [8.685, 0.672, 2.797], [9.125, 1.2, 6.757]]}}, "run_times": ["melt and quench on the learned potential PET-MAD-S 1.6 (with VASP's single points, to correct its pressure), 6 runs (96 to 103 atoms): 7,077 to 8,104 s each on 4 vCPUs (AMD EPYC).", "r²SCAN+rVV10 relaxation in VASP, 6 runs (96 to 103 atoms): 418 to 3,386 s each on 16 vCPUs (AMD EPYC, Intel Xeon).", "r²SCAN response to a field in VASP, 4 runs (96 to 103 atoms): 2,239 to 3,453 s each on 16 vCPUs (AMD EPYC).", "r²SCAN+rVV10 force constants in VASP, 4 runs (96 to 103 atoms): 568 to 717 s each on 16 vCPUs (AMD EPYC, Intel Xeon).", "r²SCAN+rVV10 elastic constants in VASP, 6 runs (96 to 103 atoms): 928 to 1,637 s each on 16 vCPUs (AMD EPYC, Intel Xeon).", "HSE06 levels in VASP, 4 runs (96 to 103 atoms): 240 to 341 s each on 16 vCPUs (AMD EPYC, Intel Xeon).", "r²SCAN optical spectrum in VASP, 4 runs (96 to 103 atoms): 581 to 1,073 s each on 16 vCPUs (AMD EPYC, Intel Xeon)."]}